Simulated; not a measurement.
{"formula": "CuGa", "space_group": "C2/m", "property": "Bader charges", "method": {"name": "r²SCAN, with Bader's analysis of the density", "program": "our DFT code", "known_error": "In our tests on over 100 crystals, our DFT code's and VASP's mean charges of an element differed by 0.01 e in the median, and by about 0.3 e at most, in perchlorates, where our DFT code's match a calculation with all the electrons."}, "notes": ["Sites are numbered by element in the order of the structure's list, and are given only where an element's atoms differ by 0.05 e or more.", "A Bader charge is not an oxidation state: in a salt it's usually smaller, and in an alloy it also counts how the atoms share the space.", "Our own script averages the atoms' charges, and gives any maximum of the density on a bond between two like atoms of a non-metal or metalloid to those atoms.", "Electrons between the atoms, as in an electride, count as an atom's unless the density has a maximum there."], "structure": {"cell": {"a": 11.991, "b": 4.075, "c": 6.929, "beta": 124.82}, "sites": [["Cu", "2a", 0, 0, 0], ["Cu", "4i", 0.112, 0, 0.7761], ["Cu", "4i", 0.2561, 0, 0.2385], ["Ga", "2d", 0, 0.5, 0.5], ["Ga", "4i", 0.1559, 0, 0.4611], ["Ga", "4i", 0.3804, 0, 1]], "relaxed_in": "r²SCAN", "starting_structure": "a calculated one from the Open Quantum Materials Database"}, "values": {"mean_charges_e": {"Cu": -0.2, "Ga": 0.2}, "charges_of_unlike_sites_e": {"Ga1": 0.12, "Ga2": 0.21, "Ga3": 0.24}, "mean_basin_volumes_Å3": {"Cu": 12.7, "Ga": 15.1}}, "ground_state": {"method": "r²SCAN", "program": "our DFT code", "energy_above_hull_meV_per_atom": 11, "magnetic_order": "none"}, "notes_on_the_results": {"notes": ["The remaining notes are on the crystal's structure and ground state.", "The crystal lies 11 meV per atom above another structure of this formula, one from our own calculations in space group C2/m too but with its atoms arranged differently."]}, "run_times": {"this_property": ["Our DFT code, r²SCAN single point with Bader charges (10 atoms, 576 k-points): 16 s on 16 vCPUs (AMD EPYC)."]}}